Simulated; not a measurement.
{"formula": "Na2LiPuI6", "space_group": "R3", "property": "refractive index and optical absorption", "method": {"name": "r²SCAN+rVV10 by independent particles, moved to HSE06's gap, without excitons, local fields, phonons or spin–orbit coupling", "program": "dft", "known_error": "We have no test on magnets, and in our tests on 54 other crystals with direct gaps over 1.2 eV, it missed the refractive index measured below the gap by 3% on average."}, "notes": ["Spin–orbit coupling, which is left out, splits a partly filled f shell, and may change the gap and this spectrum markedly.", "The onsets share the error of HSE06's gap. We have no test on such magnets, and in our tests on four magnetic dioxides of actinides HSE06 missed the measured gap by 0.3 eV on average.", "Coordinates of k are in the reciprocal axes of the conventional cell.", "The remaining notes are on the crystal's structure and ground state.", "A partly filled 5f shell has several states in r²SCAN, and a calculation can end in one that is up to 0.1 eV per atom above the lowest, with another gap and another ranking of the magnetic orders.", "r²SCAN puts the filled 5f levels of plutonium too high and the empty ones too low, so the real gap may be much wider than r²SCAN's, as it was by 1.5 to 2 eV in our tests of three dioxides.", "With spin–orbit coupling a gap in r²SCAN+rVV10 is usually too narrow, so it needn't be nearer the real one than the gap without.", "r²SCAN+rVV10 can choose the wrong magnetic order, or give one to a crystal that really has none."], "caution": "Some of these results are doubtful; see the notes after them.", "structure": {"cell": {"a": 7.744, "c": 21.283}, "sites": [["Na", "3a", 0, 0, 0], ["Na", "3a", 0, 0, 0.4966], ["Li", "3a", 0, 0, 0.1897], ["Pu", "3a", 0, 0, 0.6842], ["I", "9b", 0.0238, 0.6861, 0.262], ["I", "9b", 0.032, 0.3441, 0.7658]], "relaxed_in": "r²SCAN+rVV10", "starting_structure": "a calculated one from the Alexandria database"}, "values": {"refractive_index_at_long_wavelengths": 1.89, "electronic_permittivity": 3.57, "refractive_index_at_589_nm": 1.94, "refractive_index_at_589_nm_by_polarisation": {"across c": 1.93, "along c": 1.95}, "birefringence_at_long_wavelengths": 0.015, "birefringence_at_589_nm": 0.018, "abbe_number": 24, "onset_of_direct_absorption_at_1_per_μm_eV": 3.11, "onset_above_band_gap_eV": 0.38, "onset_of_direct_absorption_at_10_per_μm_eV": 3.96, "direct_absorption_at_589_nm_per_μm": 0, "efficiency_of_an_ideal_solar_cell_0.5_μm_thick_by_direct_absorption_percent": 1.9}, "ground_state": {"method": "r²SCAN+rVV10", "program": "dft", "energy_above_hull_meV_per_atom": 24, "magnetic_order": "ferromagnetic", "kind_of_order_is_decided_in_this_method": false}, "notes_on_the_results": {"notes": ["Every transition is moved up by 1.80 eV, which makes the least direct gap 2.82 eV, as in HSE06. The band gap in HSE06 is 2.73 eV, and without phonons nothing is absorbed between the two.", "The transition across r²SCAN+rVV10's least direct gap, at the zone-boundary point k = (0.5, 0, 0.5), is forbidden or nearly so: its Kane energy 2|p|²/m is under 0.01 eV. No transition at that point up to 3.0 eV higher has a mean Kane energy of 1 eV.", "Some polarisation reaches 1 per μm at 3.09 eV, but from 3.43 to 3.63 eV none does, and only at 3.89 eV do they all. By axis, it is first reached at 3.67 eV across c and 3.09 eV along c. In between, the strongest absorption falls back to 0.02 per μm, at 3.80 eV.", "Up to 10 eV, the mean ε₂, smoothed by 0.1 eV, has peaks of 0.71 at 4.0 eV, 1.6 at 5.3 eV, 4.5 at 7.2 eV and 6.7 at 9.0 eV.", "Sunlight (AM1.5G) offers 3.7 mA/cm² above the band gap of 2.73 eV, of which a film 500 nm thick on a mirror, with no reflection at its front, absorbs 0.9 by direct transitions. With only the radiative loss of a perfect absorber with that gap, a film's efficiency would be 1.9%. That is as uncertain as the absorption near the edge.", "The shift exceeds the gap that it corrects, so the strength of the absorption near the edge is uncertain. Where that absorption is strong, the index is uncertain too, even at long wavelengths. In a magnet one shift for all transitions is crude, and those within an ion's own shell, which colour many such crystals, are missing. Its magnetic order, with its orbitals, has less symmetry than the given structure, and so adds to any difference between polarisations. Domains, or warmth, would average that part out. With Pu, spin–orbit coupling could lower the edge by anything from almost nothing to about 1.2 eV, and no value from this spectrum is corrected for that. If p, d or f levels of Pu and I form a band edge, spin–orbit coupling mixes them, which can brighten a weak or forbidden transition, though not one that parity forbids, and can shrink the spread between polarisations. r²SCAN+rVV10 misplaces the f levels of Pu, so the transitions from or to them are unreliable.", "The order of its spins splits polarisations that the given structure makes alike, so the spread of the onsets is unsure, and the birefringence may owe something to that order.", "A weaker band lies below the main absorption, and the onset at 1 per μm may be either's.", "The remaining notes are on the crystal's structure and ground state.", "The ground state's moments on plutonium are the spins alone, without the orbital moments that spin–orbit coupling brings. The real moments on plutonium, and their order, may be quite different, or they may vanish.", "The magnetic order is undecided, since the lowest states are too close to rank with confidence.", "A distortion to a lower symmetry strains the crystal by up to 0.3%, which is averaged out in the structure that is given."]}, "run_times": {"this_property": ["HSE06 single point with band energies, 2 runs (10 atoms, 3×3×3 k-mesh, bands at 10 k-points, spin-polarised): 13 to 15 min each on 16 vCPUs (Intel Xeon).", "PBEsol+U single point, 2 runs (10 atoms, 8 k-points, spin-polarised): 23 s to 3.0 min each on 4 vCPUs (Intel Xeon).", "PBEsol+U search for the lowest filling of the orbitals (10 atoms, 8 k-points, spin-polarised, light settings): 3.0 min on 4 vCPUs (Intel Xeon).", "r²SCAN+rVV10 single point with independent-particle optics (10 atoms, 5×5×5 k-mesh, 75 empty bands, k·p interpolation between the k-points, spin-polarised): 23 min on 32 vCPUs (Intel Xeon).", "r²SCAN+rVV10 single point with independent-particle optics (10 atoms, 5×5×5 k-mesh, 1 k-point for the optics, 30 empty bands, spin-polarised): 5.2 min on 16 vCPUs (AMD EPYC).", "Together these used 22 vCPU-hours."]}}